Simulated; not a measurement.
{"formula": "CdSnP2", "space_group": "I-42d", "property": "a calculation that gave no result", "of": "the electronic permittivity and Born charges in a chosen functional, on the same structure", "method": {"name": "the electrons' response, starting from the crystal as relaxed in r²SCAN+rVV10", "program": "our DFT code", "settings": {"functional": "hse06"}, "in_general": "Perturbation theory in the chosen functional, with no U, gives the electrons' response to a uniform field, with local fields and exchange and correlation. The structure and magnetic order stay the ground state's, so a difference between functionals is the electrons' alone. Against about 20 crystals' measurements, the mean permittivity in PBEsol was typically 10% high, in r²SCAN 4% high and in HSE06 2% off, more at narrow gaps. Our DFT code, or in a repeat VASP, gives the permittivity and the Born charges, and our own scripts impose the crystal's symmetry and the charges' sum rule, and take square roots for the indices."}, "notes": ["Its times may leave out other runs that it had begun."], "structure": {"cell": {"a": 5.911, "c": 11.551}, "sites": [["Cd", "4a", 0, 0, 0], ["Sn", "4b", 0, 0, 0.5], ["P", "8d", 0.2571, 0.25, 0.125]], "relaxed_in": "r²SCAN+rVV10", "starting_structure": "a calculated one from the Materials Project"}, "notes_on_the_results": {"notes": ["It was stopped before it finished."]}, "run_times": {"this_calculation": ["Our DFT code, HSE06 single point (8 atoms, 36 k-points): 20 s on 16 vCPUs (AMD EPYC).", "Our DFT code, HSE06 DFPT permittivity and Born charges with their ground state (8 atoms, 36 k-points): 7.2 min on 16 vCPUs (AMD EPYC).", "Our DFT code, HSE06 DFPT permittivity and Born charges with their ground state, unfinished (8 atoms, 147 k-points): 5.0 h on 16 vCPUs (AMD EPYC).", "Together these used 82 vCPU-hours."]}}